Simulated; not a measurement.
{"formula": "Ir2Pt", "space_group": "I4/mmm", "property": "orbital make-up of the electronic states", "method": {"name": "r²SCAN, with Löwdin's projections of the states", "program": "our DFT code", "known_error": "In our tests on 61 crystals, our DFT code and VASP agreed within 0.05 eV on a centre and 1 point on a share nine times in ten, but another choice of orbitals often changes a share by 10 to 60% of itself, and typically moves a centre by 0.1 eV, or by 0.3 for an early metal's d and 0.7 for a metal's p."}, "notes": ["Our DFT code projects the states on free atoms' orbitals, made orthogonal by Löwdin's method, and our own script averages over energy, so counts and shares are approximate.", "A shell's centre is the mean energy of the middle 80% of its filled states, over all its element's atoms, and its marks are the means around their 10% and 90% points. Its count includes its share of the bonds, so a formally empty shell has one too.", "Energies are from the Fermi level, and states are counted down to −12 eV. A shell may have gaps between its marks, so its centre is a mean and needn't be a level. Weight in a distant band can pull a mark far out, and the centre too.", "Densities of states are of both spins, and are converged to about 5%, except beside narrow peaks and in dips. Those at the Fermi level are averaged over about 0.1 eV, so beside a steep edge they take in its tail.", "The rest of the states lies in shells that aren't named, such as most elements' outer s, or in no orbital, as between the atoms. Most metals' empty p shells aren't projected on, so their neighbours' counts and shares take in part of that weight.", "These states are calculated without spin–orbit coupling, which would split Ir 5d and Pt 5d."], "structure": {"cell": {"a": 2.737, "c": 11.692}, "sites": [["Ir", "4e", 0, 0, 0.3276], ["Pt", "2a", 0, 0, 0]], "relaxed_in": "r²SCAN", "starting_structure": "a calculated one from the Alexandria database"}, "values": {"filled_shells": {"Ir 5d": {"electrons_per_atom": 7.8, "centre_eV": -3.95, "lower_mark_eV": -7.0, "upper_mark_eV": -0.9}, "Pt 5d": {"electrons_per_atom": 8.9, "centre_eV": -4.06, "lower_mark_eV": -6.8, "upper_mark_eV": -1.2}}, "states_at_the_fermi_level_per_eV_per_atom": 1.16, "mean_states_per_eV_per_atom_in_ranges_from_the_fermi_level": {"−1.5 to 0 eV": 0.88, "−0.3 to 0 eV": 0.95, "0 to 0.3 eV": 1.46, "0 to 1.5 eV": 0.94}, "shares_at_the_fermi_level_percent": {"Ir 5d": 71, "Pt 5d": 25, "the rest": 4}, "states_at_the_fermi_level_per_eV_per_atom_of_its_element": {"Ir 5d": 1.23, "Pt 5d": 0.87}}, "ground_state": {"method": "r²SCAN", "program": "our DFT code", "energy_above_hull_meV_per_atom": 51, "magnetic_order": "none"}, "notes_on_the_results": {"notes": ["Within 1.5 eV of the Fermi level the density of states, per eV and atom and averaged over about 0.1 eV, is highest (1.52) at +0.20 eV. It stays above half of that from −0.33 to +0.93 eV. Within 1.5 eV of the Fermi level it is lowest (0.28) at the upper end of that range."]}, "run_times": {"this_property": ["Our DFT code, r²SCAN single point with density of states (3 atoms, 13×13×13 k-mesh, 25×25×25 k-mesh for the density of states): 37 s on 4 vCPUs (Intel Xeon)."]}}